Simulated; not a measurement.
{"formula": "C14H16N2O2S4", "space_group": "P2_1/c", "property": "refractive index and optical absorption", "method": {"name": "r²SCAN+rVV10 by independent particles, moved to HSE06's gap, without excitons, local fields, phonons or spin–orbit coupling", "program": "dft", "known_error": "In our tests on three crystals of molecules or rare-gas atoms the refractive index was 6 to 9% too high, partly because their relaxed cells are denser than the measured ones."}, "notes": ["Local fields, which are strong in a molecule or a molecular ion, would lower the index most along its bonds, and can halve the birefringence, though they hardly changed a carbonate's.", "The onsets rest on HSE06's gap, which is too narrow in such crystals, and leave out excitons, which lower a real edge and so take back much of that error, or reverse it. In our two tests, that gap lay 0.3 and 0.4 eV above the measured edge of absorption.", "Coordinates of k are in the reciprocal axes of the conventional cell.", "The remaining notes are on the crystal's structure and ground state.", "In a crystal of molecules, the gap in r²SCAN+rVV10 was typically 35 to 45% narrower than by G₀W₀ in our tests."], "caution": "The crystal's structure or ground state is in some doubt; see the notes after the results.", "values": {"refractive_index_at_long_wavelengths": 1.96, "electronic_permittivity": 3.83, "refractive_index_at_589_nm": 2.13, "refractive_index_at_589_nm_by_polarisation": {"at 46° from c": 1.85, "along b": 2.07, "at 38° from a": 2.42}, "birefringence_at_long_wavelengths": 0.333, "birefringence_at_589_nm": 0.576, "abbe_number": 4.0, "onset_of_direct_absorption_at_1_per_μm_eV": 2.8, "onset_above_band_gap_eV": 0.03, "onset_of_direct_absorption_at_10_per_μm_eV": 2.8, "direct_absorption_at_589_nm_per_μm": 0, "efficiency_of_an_ideal_solar_cell_0.5_μm_thick_by_direct_absorption_percent": 7.1}, "structure": {"cell": {"a": 4.996, "b": 8.183, "c": 19.155, "beta": 98.01}, "sites": [["C", "4e", -0.0215, 0.1349, 0.2352], ["C", "4e", 0.0581, 0.116, 0.4141], ["C", "4e", 0.0711, 0.0024, 0.47], ["C", "4e", 0.16, 0.0591, 0.93], ["C", "4e", 0.2348, 0.0588, 0.368], ["C", "4e", 0.3568, 0.584, 0.8977], ["C", "4e", 0.4457, 0.1864, 0.6278], ["H", "4e", 0.0159, 0.1724, 0.1828], ["H", "4e", -0.0965, 0.4904, 0.7325], ["H", "4e", 0.0681, 0.5617, 0.4279], ["H", "4e", 0.1653, 0.7167, 0.245], ["H", "4e", 0.258, 0.0863, 0.9831], ["H", "4e", 0.2966, 0.7128, 0.9912], ["H", "4e", 0.302, 0.0678, 0.8919], ["H", "4e", 0.3882, 0.147, 0.6789], ["O", "4e", 0.3459, 0.1923, 0.0966], ["N", "4e", 0.2538, 0.6145, 0.9589], ["S", "4e", 0.1204, 0.6991, 0.5943], ["S", "4e", 0.3055, 0.1465, 0.2895]], "relaxed_in": "r²SCAN+rVV10", "starting_structure": "a measured one from the Crystallography Open Database"}, "ground_state": {"method": "r²SCAN+rVV10", "program": "dft", "energy_above_hull_meV_per_atom": 204, "magnetic_order": "none"}, "notes_on_the_results": {"notes": ["Every transition is moved up by 0.71 eV, which makes the least direct gap 2.80 eV, as in HSE06. The band gap in HSE06 is 2.76 eV, and without phonons nothing is absorbed between the two.", "The transition across r²SCAN+rVV10's least direct gap, at the zone-boundary point k = (0.5, 0.5, 0), is weak: its Kane energy 2|p|²/m is 0.79 eV, as a mean over polarisations. Several states lie at each end, and the Kane energy is summed over those at one end. The first transition at that point whose mean Kane energy is 1 eV or more lies 0.45 eV higher. But absorption is strong just above that gap, so the transition across the least direct gap doesn't describe the edge.", "Some polarisation reaches 1 per μm at 2.80 eV, and at 3.00 eV all of them do, a spread of 0.21 eV. The first polarisation lies at 28° from a and the last at 41° from c, 85° apart.", "Up to 10 eV, the mean ε₂, smoothed by 0.1 eV, has 6 peaks, of which the lowest in energy and the most prominent are 3.8 at 2.9 eV, 1.8 at 4.6 eV, 2.5 at 7.6 eV and 3.4 at 8.7 eV.", "Sunlight (AM1.5G) offers 3.4 mA/cm² above the band gap of 2.76 eV, of which a film 500 nm thick on a mirror, with no reflection at its front, absorbs 3.1. With only the radiative loss of a perfect absorber with that gap, a film's efficiency would be 7.1%.", "The remaining notes are on the crystal's structure and ground state.", "The crystal's relaxation moved far from the starting structure.", "Its volume ends 7% smaller than in the measured structure from which it began. The calculation leaves out thermal and zero-point expansion."]}, "run_times": {"this_property": ["HSE06 single point with band energies (76 atoms, 18 k-points, bands at 7 k-points): 50 s on 32 vCPUs (Intel Xeon).", "r²SCAN+rVV10 single point with independent-particle optics (76 atoms, 24 k-points, 304 bands, k·p interpolation between the k-points): 83 s on 16 vCPUs (Intel Xeon).", "r²SCAN+rVV10 single point with independent-particle optics (76 atoms, 24 k-points, 1 k-point for the optics, 99 empty bands): 45 s on 16 vCPUs (Intel Xeon).", "Together these used 61 vCPU-minutes."]}}